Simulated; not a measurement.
{"fragment": "CF2C(O)O", "formula": "C2O2F2", "face": "Ru(0001)", "about": "Part of a network of reactions for the thermal atomic layer deposition of Ru on itself. The slab was cut from the crystal at rev-vdW-DF2's lattice (a = 2.711, c = 4.276 Å), and is 6.4 Å thick, with its lowest 50% of atoms held. In rev-vdW-DF2's tests of this slab with Cl, CO and an adatom, a finer k-mesh than the energies' moved an energy of adsorption by up to 0.01 eV (0.5%), a wider cell (where the site was the same) by 0.01 eV (0.6%), and more held layers by 0.07 eV (3.3%), where the percentages are of those energies' mean size.", "method": "Plane-wave PAW DFT. rev-vdW-DF2 made the structures and vibrations, from starts that learned potentials proposed, and r²SCAN+rVV10, optB88-vdW and RPBE are single points on those structures. optB88-vdW is close kin to rev-vdW-DF2, so their agreement shows little, and RPBE has no dispersion, so it binds large fragments too weakly. A star marks what is adsorbed. Each fragment is alone in its cell on a clean face, where a film that grows is crowded and rough. Energies are electronic, with no zero-point energy unless they say so. The slab is Ru64, with its lowest 32 atoms held, in a cell of 1.02 nm² by 22.5 Å, with a dipole correction. Its k-mesh is 2×2 shifted for structures and 3×3 shifted for energies, which are extrapolated from a Gaussian smearing of 0.2 eV. Each energy had a search for lower electronic states. rev-vdW-DF2's also tested for a magnet, and the other methods have spin only where it found one. Free molecules and solids were relaxed in rev-vdW-DF2 too, in cells and meshes of their own, and each method has one cutoff for them and the slab. Atoms count as bonded within 1.22 times the sum of their covalent radii plus 0.1 Å, and hollows of different stacking aren't told apart. Wavenumbers are with the slab held still, so by the reduced mass the stretch of a bond to one of its atoms is too low, by up to about half where that atom is much the lighter.", "search": "The learned potential PET-MAD relaxed 112 starts, which were made by docking it at random sites. It then tried 96 changes to the lowest. Another learned potential relaxed 144 more starts. DFT relaxed 2 of the proposed structures.", "known_errors": ["Against 9 binding energies of H, O and small molecules on Ru, Rh and Ir, derived from measurements, the mean absolute error was 0.33 eV (29% of the mean size) in rev-vdW-DF2, 0.49 (43%) in r²SCAN+rVV10, 0.33 (29%) in optB88-vdW and 0.29 (25%) in RPBE. In rev-vdW-DF2, all of them were too strong. RPBE's error is mostly that of NH₃ and two alkanes, which it binds too weakly or not at all. In rev-vdW-DF2, 7 differences between them of over 0.2 eV (0.61 on average) were 25% off, and 100% had the right sign. So rev-vdW-DF2 missed our pass mark (0.2 eV and 25%, with differences under 50% off and 85% right in sign). Trends between faces are barely tested. No measured case had a halogen, a precursor or a large ligand, or was on Mo or a compound.", "A random 75 early fragments were searched again, about three times as hard and from another seed. In rev-vdW-DF2 that found a state over 0.1 eV lower (3% of a mean formation energy) in 6 of them, by at most 0.8 eV. The larger ones among them had had about 50 to 65 starts on PET-MAD, where later ones have 112."], "formation_energy_eV": {"reaction": "2 H2O(g) + 2 CH4(g) + 2 HF(g) → CF2C(O)O* + 7 H2(g)", "rev-vdW-DF2": 3.31, "r²SCAN+rVV10": 3.41, "optB88-vdW": 3.15, "RPBE": 5.0, "range": "1.85 eV, 50% of their mean size (0.26 eV without RPBE)", "signs": "agree"}, "in_rev-vdW-DF2": {"bonded": "O to 1 Ru (×2); C to 1 Ru", "bonds_to_the_slab_Å": {"O1–Ru(s)": [2.08], "O3–Ru(s)": [2.08], "C4–Ru(s)": [2.11]}, "own_bonds_Å": {"O1–C2": 1.29, "C2–O3": 1.3, "C2–C4": 1.51, "C4–F5": 1.37, "C4–F6": 1.37}, "bader_charge_e": -0.98, "bader_charges_e": {"O1": -1.06, "C2": 1.43, "O3": -1.06, "C4": 0.97, "F5": -0.63, "F6": -0.63}, "work_function_eV": {"clean": 5.3, "with_it": 5.71}, "d_band_centre_of_the_bonded_atoms_when_clean_eV": -1.46, "largest_move_of_a_slab_atom_Å": 0.05, "wavenumbers_cm-1": "48 88 124 196 199 255 299 360 383 503 530 586 691 795 1015 1047 1222 1329", "poses_and_their_eV_above_it_on_the_structures_mesh": [["O to 1 Ru (×2); C to 1 Ru", 0.0], ["O to 2 Ru; C to 1 Ru", 0.58]], "structure_Å": "O1 0.00 0.00 2.08; C2 1.10 -0.68 2.10; O3 1.13 -1.98 2.08; C4 2.41 0.07 2.13; F5 3.40 -0.63 2.78; F6 2.31 1.28 2.78; Ru(s) -0.16 0.18 0.01; Ru(s) 1.22 -2.21 0.02; Ru(s) 2.60 0.18 0.03"}, "run_times": ["a search for a fragment's poses with the learned potential PET-MAD (70 atoms): 519 s on 16 vCPUs (AMD EPYC).", "relaxations with a learned potential, and not DFT (70 atoms): 25 s on one shared H100.", "rev-vdW-DF2 relaxation of a slab, 3 runs (64 to 70 atoms): 29 to 152 s each on 16 vCPUs (AMD EPYC).", "rev-vdW-DF2 single point on a slab, with a search for lower electronic states, 3 runs (64 to 70 atoms): 16 to 558 s each on 16 vCPUs (AMD EPYC, Intel Xeon).", "r²SCAN+rVV10 single point on a slab, with a search for lower electronic states, 2 runs (64 to 70 atoms): 130 to 318 s each on 16 vCPUs (AMD EPYC, Intel Xeon).", "optB88-vdW single point on a slab, with a search for lower electronic states, 2 runs (64 to 70 atoms): 32 to 42 s each on 16 vCPUs (AMD EPYC).", "RPBE single point on a slab, with a search for lower electronic states, 2 runs (64 to 70 atoms): 24 to 37 s each on 16 vCPUs (AMD EPYC).", "rev-vdW-DF2 force constants of an adsorbate by finite differences in the DFT code (70 atoms): 540 s on 16 vCPUs (AMD EPYC)."]}